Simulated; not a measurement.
{"formula": "MgGa4Sn", "space_group": "P-1", "property": "relaxed structure and formation energy", "method": {"name": "r²SCAN", "program": "dft", "known_error": "On alloys and other crystals with few anions or none in our tests, it missed measured formation enthalpies by 0.05 eV per atom and volumes by 1.5% on average. Its competing phases and elements may have used any of our builds. Put on one zero, their energies agreed within 0.13 meV per atom in nine of ten, but about one magnetic run in fifty ended in another state."}, "notes": ["DFT took every step of the relaxation. No distortion of lower symmetry was looked for, except any that an order of spins or orbitals brings, so the crystal may be unstable against one.", "The values with spin–orbit coupling rest on a further run, with no atom moved. All the others leave it out.", "The hull is built from a list of measured and predicted phases of these elements, in the same method. Most of those were relaxed by a learned potential and then loosely by DFT, which in a few left the potential's cell as it was.", "The states at the Fermi level are averaged over about 0.1 eV.", "A label such as Ga1 counts that element's sites, in the structure's order.", "The formation energy is relative to hcp Mg, α-Ga and grey Sn.", "Our list of phases has no other structure of this formula, so none was compared.", "r²SCAN puts grey tin, the reference for Sn, about 0.1 eV per atom too far below white tin, the metal (against the real difference in Mehl et al., arXiv:2010.07168). So a metal's formation energy can be about 0.1 eV too high for each Sn atom, as our fit to measured intermetallics also finds, with a wide scatter. That changes its energy above the hull only where elemental Sn is a competing phase."], "caution": "Some of these results are doubtful; see the notes after them.", "structure": {"cell": {"a": 5.095, "b": 7.177, "c": 8.391, "alpha": 122.97, "beta": 89.58, "gamma": 99.27}, "sites": [["Mg", "2i", 0.1108, 0.4396, 0.1596], ["Ga", "2i", 0.1579, 0.7567, 0.5593], ["Ga", "2i", 0.2351, -0.0194, 0.9247], ["Ga", "2i", 0.352, 0.4561, 0.6096], ["Ga", "2i", 0.412, 0.6615, 0.987], ["Sn", "2i", 0.2689, 0.9689, 0.3577]], "relaxed_in": "r²SCAN", "before_relaxation": {"source": "a calculated one from the Alexandria database", "space_group": "P-1", "cell": {"a": 5.122, "b": 6.126, "c": 8.476, "alpha": 103.19, "beta": 96.33, "gamma": 104.36}, "sites": [["Mg", "2i", 0.248, 0.373, 0.2443], ["Ga", "2i", 0.2395, 0.7101, 0.5906], ["Ga", "2i", 0.2494, 0.0288, 0.9204], ["Ga", "2i", 0.2496, 0.2324, 0.5807], ["Ga", "2i", 0.2601, 0.5406, 0.9202], ["Sn", "2i", 0.2596, 0.8785, 0.2591]]}}, "values": {"formation_energy_eV_per_atom": 0.033, "energy_above_hull_meV_per_atom": 113, "cohesive_energy_eV_per_atom": 2.69, "band_gap_eV": 0.0, "states_at_fermi_level_per_eV_per_atom": 0.31, "unenhanced_sommerfeld_coefficient_mJ_per_K2_per_mol_of_atoms": 0.72, "density_g_per_cm3": 5.54, "volume_Å3_per_atom": 21.07, "magnetic_order": "none", "formation_energy_with_spin_orbit_eV_per_atom": 0.034, "band_gap_with_spin_orbit_eV": 0.0, "states_at_fermi_level_with_spin_orbit_per_eV_per_atom": 0.31, "dimensions_of_bonding": 3, "is_polar": false, "nearest_neighbours_Å": {"Ga–Ga": 2.57, "Mg–Ga": 2.74, "Ga–Sn": 2.83}, "neighbours": {"Mg": "8 Ga at 2.74 to 3.10 Å, 1 Sn at 3.16 Å and 1 Mg at 3.48 Å", "Ga1": "4 Ga (1 at 2.57, 2 at 2.74 and 1 at 3.07 Å), 1 Mg at 2.83 Å and 3 Sn (1 at 2.83, 1 at 2.99 and 1 at 3.09 Å)", "Ga2": "5 Ga at 2.57 to 2.90 Å and 2 Mg at 2.95 Å", "Ga3": "5 Ga at 2.64 to 3.07 Å, 1 Sn at 2.89 Å and 2 Mg at 2.97 and 3.10 Å", "Ga4": "4 Ga at 2.61 to 2.88 Å, 3 Mg (1 at 2.74, 1 at 2.75 and 1 at 2.95 Å) and 1 Sn at 2.84 Å", "Sn": "5 Ga at 2.83 to 3.09 Å, 1 Mg at 3.16 Å and 2 Sn at 3.17 and 3.54 Å"}, "lowest_mixture_of_other_formulas": [{"formula": "Mg2Ga5", "space_group": "I4/mmm", "share_of_atoms": 0.583, "formation_energy_eV_per_atom": -0.137, "structure_is_from": "the Materials Project"}, {"formula": "Ga", "share_of_atoms": 0.25}, {"formula": "Sn", "share_of_atoms": 0.167}], "energy_above_that_mixture_meV_per_atom": 113, "lower_form_from_a_second_start": {"space_group": "P-1", "cell": {"a": 4.563, "b": 7.062, "c": 8.508, "alpha": 116.77, "beta": 97.24, "gamma": 89.34}, "sites": [["Mg", "2i", 0.2861, 0.367, 0.2122], ["Ga", "2i", 0.3555, 0.8009, 0.581], ["Ga", "2i", 0.2416, -0.0928, 0.9315], ["Ga", "2i", 0.1865, 0.4046, 0.5799], ["Ga", "2i", 0.2428, 0.532, 0.9397], ["Sn", "2i", 0.1079, 0.8994, 0.2909]]}}, "notes_on_the_results": {"notes": ["The crystal's relaxation moved far from the starting structure.", "Started from a learned potential's guess instead, DFT relaxes the crystal into another form, with space group P-1 and 20.21 Å³ per atom, which is 5 meV per atom lower, and which the energy above the hull doesn't count.", "Neighbours in that form: Mg has 11 Ga at 2.82 to 3.23 Å and 1 Sn at 3.61 Å [1 more Sn at 3.77 Å]. Ga1 has 4 Ga at 2.69 to 2.91 Å, 2 Mg at 2.88 and 3.23 Å and 3 Sn (1 at 2.92, 1 at 2.95 and 1 at 3.00 Å). Ga2 has 4 Ga at 2.58 to 2.84 Å, 3 Mg (2 at 2.88 and 1 at 3.03 Å) and 2 Sn at 3.08 and 3.22 Å. Ga3 has 5 Ga (1 at 2.69, 3 at 2.75 and 1 at 2.91 Å), 3 Mg (1 at 2.82, 1 at 2.95 and 1 at 3.11 Å) and 2 Sn at 3.19 and 3.29 Å. Ga4 has 4 Ga (1 at 2.56, 2 at 2.68 and 1 at 2.75 Å), 3 Mg (1 at 2.83, 1 at 2.89 and 1 at 3.01 Å) and 2 Sn at 3.08 and 3.10 Å. Sn has 9 Ga at 2.92 to 3.29 Å, 1 Sn at 3.46 Å and 1 Mg at 3.61 Å [1 more Mg at 3.77 Å].", "The other values and the later notes are of the crystal, and not of that form.", "No moments survive from a start with parallel spins."]}, "run_times": {"relaxation_and_ground_state": ["The learned potential PET-MAD, first guess at the structure, which DFT may not use (12 atoms): 22 s on 4 vCPUs (AMD EPYC).", "r²SCAN single point, 2 runs (12 atoms, spin-polarised): 17 s (45 k-points) and 19 s (48 k-points) on 4 vCPUs (AMD EPYC).", "r²SCAN single point, 6 runs (12 atoms): from 7 s (160 k-points, light settings) to 21 s (396 k-points) on 16 vCPUs, summing to 78 s.", "r²SCAN relaxation, 6 runs (12 atoms): from 12 s (60 k-points, 6 steps) to 55 s (396 k-points, 8 steps) on 16 vCPUs, summing to 3.4 min.", "r²SCAN single point with band energies (12 atoms, 192 k-points, bands at 450 k-points): 22 s on 16 vCPUs (AMD EPYC).", "r²SCAN single point with density of states (12 atoms, 84 k-points, 672-point k-mesh for the density of states): 13 s on 16 vCPUs (AMD EPYC).", "r²SCAN+SOC single point with density of states (12 atoms, 84 k-points, 672-point k-mesh for the density of states): 72 s on 16 vCPUs (AMD EPYC).", "Together these used 1.8 vCPU-hours."]}}